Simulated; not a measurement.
{"formula": "Hg3SiSe2F6", "space_group": "P-3m1", "property": "spin–orbit splittings at the band edges", "method": {"name": "r²SCAN with spin–orbit coupling", "program": "dft", "known_error": "In our tests on 11 semiconductors with no atom heavier than tellurium, r²SCAN's split-off energies were typically 5% under the measured ones (in Carrier and Wei, arXiv:cond-mat/0403409), while its gaps are usually too narrow, and its spin splittings have had only one test against measurement (Sakano et al., arXiv:1205.3005)."}, "notes": ["The bands, and so the gap, were made self-consistent with spin–orbit coupling, with no atom moved.", "The crystal has an inversion, which with time reversal keeps every level twofold, so no band's spins are split.", "Coordinates of k are in the reciprocal axes of the conventional cell.", "The remaining notes are on the crystal's structure and ground state.", "The gap of a halide in r²SCAN+rVV10 is typically 25 to 35% too narrow, by our tests."], "values": {"r²SCAN_gap_without_the_coupling_eV": 3.08, "r²SCAN_gap_with_the_coupling_eV": 3.1, "valence_top_at": "near k = (0, 0.46, 0.25)", "conduction_bottom_at": "near k = (0, 0, 0.04)", "valence_spin_splitting_meV": 0, "valence_spin_splitting_coefficient_α_eV_Å": 0, "conduction_spin_splitting_meV": 0, "conduction_spin_splitting_coefficient_α_eV_Å": 0}, "structure": {"cell": {"a": 7.387, "c": 4.465}, "sites": [["Hg", "3e", 0.5, 0, 0], ["Si", "1b", 0, 0, 0.5], ["Se", "2d", "1/3", "2/3", 0.282], ["F", "6i", 0.109, 0.891, 0.2837]], "relaxed_in": "r²SCAN+rVV10", "starting_structure": "a calculated one, made by putting other elements into a structure from the Materials Project or the Crystallography Open Database and relaxing it with the learned potential PET-OMat"}, "ground_state": {"method": "r²SCAN+rVV10", "program": "dft", "energy_above_hull_meV_per_atom": 84, "magnetic_order": "none"}, "notes_on_the_results": {"notes": ["Without the coupling, neither edge is a threefold level that lies clear of the other bands, so no split-off energy is given.", "The remaining notes are on the crystal's structure and ground state.", "The crystal lies 84 meV per atom above another structure of this formula, one from our own calculations in space group P-3m1 too but with its atoms arranged differently."]}, "run_times": {"this_property": ["r²SCAN single point, 2 runs (12 atoms): 7 s (45 k-points) and 9 s (243 k-points) on 4 vCPUs (AMD EPYC).", "r²SCAN single point with band energies, 3 runs (12 atoms, 45 k-points): from 7 s (bands at 12 k-points) to 12 s (bands at 55 k-points) on 4 vCPUs (AMD EPYC), summing to 30 s.", "r²SCAN+SOC single point with band energies (12 atoms, 45 k-points, with a search for the band edges over many further k-points): 8 s on 16 vCPUs (AMD EPYC).", "Together these used 5.2 vCPU-minutes."]}}